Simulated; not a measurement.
{"formula": "ZrSeS", "space_group": "P2_1/m", "property": "band gap", "method": {"name": "HSE06, without phonons or spin–orbit coupling, but for the values that name the coupling", "program": "dft", "known_error": "In our tests on 150 semiconductors to which it gave 1 to 4 eV, HSE06 missed the measured gap by 0.3 eV on average, and was up to about 1 eV too narrow in ionic ones."}, "notes": ["HSE06's band edges were sought on its k-mesh, at points where the ground state's bands lie at or near their edges, and where its own levels pointed to a narrower gap. So a place that symmetry doesn't fix is usually taken from those bands, and is only rough.", "In our tests on 16 gaps under 4 eV, HSE06 with the coupling was 0.2 eV narrower than measured on average, and it can be 1 eV narrower in an ionic crystal.", "Coordinates of k are in the reciprocal axes of the conventional cell."], "values": {"band_gap_eV": 1.29, "gap_type": "indirect", "valence_top_at": "near k = (0.13, 0, 0.01)", "conduction_bottom_at": "near k = (0.5, 0.47, −0.5)", "least_direct_gap_eV": 1.5, "least_direct_gap_at": "Γ", "band_gap_with_spin_orbit_eV": 1.21}, "measured": ["Measured on ZrSSe (P-3m1): band gap 1.46 eV (single crystal, n-type, approximate)."], "structure": {"cell": {"a": 6.459, "b": 3.732, "c": 6.075, "beta": 90.66}, "sites": [["Zr", "2e", 0.2452, 0.25, 0.0046], ["Se", "2e", 0.5866, 0.25, 0.2603], ["S", "2e", 0.9141, 0.25, 0.7647]], "relaxed_in": "r²SCAN+rVV10", "starting_structure": "a calculated one from the Alexandria database"}, "ground_state": {"method": "r²SCAN+rVV10", "program": "dft", "energy_above_hull_meV_per_atom": 2, "band_gap_eV": 0.86, "magnetic_order": "none"}, "notes_on_the_results": {"notes": ["The gap with spin–orbit coupling is HSE06's, less the 0.08 eV that the coupling takes from the gap in r²SCAN on this structure."]}, "run_times": {"this_property": ["HSE06 single point with band energies (6 atoms, 108 k-points, bands at 8 k-points): 23 s on 16 vCPUs (AMD EPYC).", "r²SCAN single point, 2 runs (6 atoms): 5 s (60 k-points) and 12 s (240 k-points) on 4 vCPUs (AMD EPYC).", "r²SCAN single point with band energies, 3 runs (6 atoms, 168 k-points): from 9 s (bands at 29 k-points) to 15 s (bands at 210 k-points) on 4 vCPUs (AMD EPYC), summing to 33 s.", "r²SCAN+SOC single point with band energies (6 atoms, 90 k-points, with a search for the band edges over many further k-points): 9 s on 16 vCPUs (AMD EPYC).", "Together these used 12 vCPU-minutes.", "Of these, the runs added for a study of the band edges with spin–orbit coupling (methods run: r²SCAN, r²SCAN+SOC) used 5.7 vCPU-minutes.", "A calculation may also rest on runs that weren't added for it."]}}